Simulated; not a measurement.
{"film": "amorphous In–Zn oxide (In:Zn = 1:2)", "defect": "one added H", "method": "Plane-wave PAW DFT in VASP 6.6.1, with the potentials In_d, Ga_d_GW, Zn, O and H, at 450 eV, in a periodic amorphous cell of about 72 metal atoms, made self-consistent at the one k-point (¼, ¼, ¼). Each run begins with a rough one in PBEsol, which in a charged cell gives a BRMIX warning, as it starts from neutral atoms. Every run is a single point at a structure that r²SCAN relaxed in our DFT code, in a cell that a learned potential had quenched. A defect's structure is a minimum from a search about one site. It needn't be the lowest there, nor its charge the stable one. The cell has one defect for about 100 O, and a uniform background cancels any charge. Its O are matched to the perfect film's by the least movement, which also names any vacant site, and a distance from the defect is from the nearest of that site and its H. r²SCAN and LAK are meta-GGAs, and HSE06 is a screened hybrid. A hyperfine coupling, as ESR or ENDOR sees it, is between the cell's one unpaired electron and a nucleus, with the atoms at rest, scalar relativity and no spin–orbit coupling. It has an isotropic (Fermi contact) part and a dipolar one, and its principal values include both. The core's polarisation is included for O, and left out for the metals. The nuclear g-factors are 5.586 for ¹H, −0.758 for ¹⁷O, 1.231 for ¹¹⁵In, 1.344 for ⁶⁹Ga and 0.350 for ⁶⁷Zn, from PySCF's table. An atom's spin is that within its own sphere, so the atoms' spins add up to less than one, and H's small sphere holds only about 37% of a neutral H atom's. The spread is the share of the atoms over which the spin lies, by the participation ratio of their spins' sizes. The pattern's standard deviation is that in field of all the ESR lines together, resolved splittings included, from the couplings of all the cell's In, Ga and H, taken as those isotopes, over all directions, at a g of 2 and in a much greater field. It isn't one line's width, and where one nucleus gives most of it, ESR may see separate lines. In, Ga and Zn count as bonded to O within 2.65, 2.35 and 2.5 Å, and to H within 2.45, 2.2 and 2.25, and H to O within 1.3.", "film's_making": "The film is modelled by 7 cubic, periodic and stoichiometric cells of 156 atoms, with no surface and no hydrogen of their own. A learned potential cooled each from a melt, at 10 K/ps from 1,900 to 700 K, at no pressure. 1 more of this film's cells was dropped for beginning to crystallise. r²SCAN relaxed the cells to zero pressure, though a cube keeps a shear stress of about 1 GPa, and aged them: it put a vacancy (neutral, and +2) or a proton at each O, or a hydride beside each metal atom, relaxed, undid that and relaxed again, and kept any form that was over 0.04 eV lower with no O–O or metal–metal bond. A wider search can still find lower ones. A sputtered or ALD film isn't made so, and its structure may differ.", "known_errors": "Such a form is almost never the stable one, and many sites have none. Of about 2,100, 99% lay over the mean of the two neighbouring charges in HSE06, and a neutral H atom by 1.7 to 3.2 eV. In eight small radicals in r²SCAN, each element's largest principal values were on average within 3% of those of PySCF with all electrons. In another, whose spin lies in a p orbital of O, r²SCAN's isotropic part there was 50% too large, and HSE06's 4%. At a Zn with spin in its d shell, the core's term that is left out can exceed the isotropic coupling. In six defects' cells in r²SCAN, four k-points moved the largest isotropic coupling by at most 3%, though in three the gap closed, so a larger cell, which wasn't tried, might not hold the electron so. LAK's and HSE06's values are at r²SCAN's structure, and would differ at their own. No second code has repeated a film.", "lab_check": "Against the largest principal values at ten nuclei, of interstitial Zn in ZnSe, H in CaF₂, muonium in MgO and the radicals ZnH, GaO and InO, HSE06's median miss was 5%, with eight within 30%, which passes our bars of 15% and three quarters. r²SCAN's was 5%, and LAK's 6%. But the only Ga and In among them, in GaO and InO, were 46 and 68% too small in HSE06, 30 and 44% in r²SCAN, and 10 and 12% in LAK. We found no measured coupling of a vacancy, or in a film.", "series": "Hyperfine couplings: added H atoms in amorphous In–Zn oxide (In:Zn = 1:2)", "cell": {"name": "cell 3, site 97", "atoms_with_no_defect": "In24 Zn48 O84", "side_Å": 12.44, "film's_density_g/cm³": 6.17}, "charge": "0", "hydrogen_is": "H on metal", "electrons": "one fewer than O²⁻, OH⁻, H⁻ and H₂ need, as with a neutral H atom or a hole on O", "spin's_spread": {"r²SCAN": 0.062, "LAK": 0.061, "HSE06": 0.047}, "atom_with_the_most_spin_in_its_sphere": {"r²SCAN": "O 109", "LAK": "O 109", "HSE06": "O 109"}, "nuclei,_which_are_any_H_and_the_atoms_with_the_most_spin_or_contact_density": [{"nucleus": "¹H of atom 156", "neighbours_(and_how_many_O_each_metal_has)": "Zn at 1.69 Å (4 O), Zn at 1.80 Å (4 O); nearest O at 2.32 and 2.52 Å", "spin_in_s,_p_and_d": {"r²SCAN": "0.131 0.000 0.000", "LAK": "0.128 0.000 0.000", "HSE06": "0.174 0.000 0.000"}, "isotropic_coupling_MHz": {"HSE06": 661}, "principal_values_MHz": {"HSE06": [660, 662, 663]}}, {"nucleus": "¹⁷O of atom 109", "neighbours_(and_how_many_O_each_metal_has)": "Zn at 1.91 Å (4 O), Zn at 2.00 Å (4 O), In at 2.21 Å (6 O), In at 2.48 Å (7 O)", "from_the_defect_Å": 2.75, "in_the_perfect_film": "Zn at 1.90 Å (4 O), Zn at 1.98 Å (4 O), In at 2.20 Å (6 O), In at 2.43 Å (7 O)", "moved_from_there_Å": 0.05, "spin_in_s,_p_and_d": {"r²SCAN": "0.004 0.162 0.000", "LAK": "0.005 0.169 0.000", "HSE06": "0.005 0.177 0.000"}, "isotropic_coupling_MHz": {"HSE06": -24.5}, "principal_values_MHz": {"HSE06": [8.4, 8.9, -90.7]}}, {"nucleus": "¹⁷O of atom 97", "neighbours_(and_how_many_O_each_metal_has)": "Zn at 2.07 Å (4 O), In at 2.08 Å (5 O), In at 2.11 Å (6 O), Zn at 2.21 Å (5 O)", "from_the_defect_Å": 2.52, "in_the_perfect_film": "Zn at 2.02 Å (4 O), In at 2.09 Å (5 O), In at 2.13 Å (6 O), Zn at 2.22 Å (5 O)", "moved_from_there_Å": 0.09, "spin_in_s,_p_and_d": {"r²SCAN": "0.004 0.085 0.000", "LAK": "0.005 0.089 0.000", "HSE06": "0.005 0.091 0.000"}, "isotropic_coupling_MHz": {"HSE06": -35.3}, "principal_values_MHz": {"HSE06": [-18.0, -18.2, -69.7]}}, {"nucleus": "⁶⁷Zn of atom 59", "neighbours": "O at 2.00, 2.02, 2.03 and 2.07 Å; H at 1.69 Å; nearest metal In at 3.03 Å", "from_the_defect_Å": 1.69, "in_the_perfect_film": "O at 1.98, 1.99, 2.00 and 2.02 Å; nearest metal In at 2.98 Å", "moved_from_there_Å": 0.23, "spin_in_s,_p_and_d": {"r²SCAN": "-0.009 0.008 0.084", "LAK": "-0.009 0.006 0.090", "HSE06": "-0.013 0.011 0.078"}, "isotropic_coupling_MHz": {"HSE06": -59.3}, "principal_values_MHz": {"HSE06": [-44.8, -54.1, -79.0]}}, {"nucleus": "⁶⁷Zn of atom 31", "neighbours": "O at 1.96, 2.00, 2.02 and 2.06 Å; H at 1.80 Å; nearest metal In at 3.01 Å", "from_the_defect_Å": 1.8, "in_the_perfect_film": "O at 1.93, 1.96, 2.00 and 2.03 Å; nearest metal In at 2.96 Å", "moved_from_there_Å": 0.23, "spin_in_s,_p_and_d": {"r²SCAN": "-0.008 0.000 0.056", "LAK": "-0.008 -0.001 0.058", "HSE06": "-0.009 0.002 0.049"}, "isotropic_coupling_MHz": {"HSE06": -40.5}, "principal_values_MHz": {"HSE06": [-32.6, -36.7, -52.3]}}, {"nucleus": "¹¹⁵In of atom 6", "neighbours": "O at 2.13, 2.14, 2.14, 2.21, 2.21 and 2.51 Å; nearest metal Zn at 3.14 Å", "from_the_defect_Å": 4.32, "in_the_perfect_film": "O at 2.12, 2.14, 2.15, 2.20, 2.21 and 2.53 Å; nearest metal Zn at 3.05 Å", "moved_from_there_Å": 0.03, "spin_in_s,_p_and_d": {"r²SCAN": "-0.001 -0.001 0.001", "LAK": "-0.002 -0.002 0.000", "HSE06": "-0.002 -0.001 0.000"}, "isotropic_coupling_MHz": {"HSE06": -39.9}, "principal_values_MHz": {"HSE06": [-39.3, -40.0]}}, {"nucleus": "¹¹⁵In of atom 5", "neighbours": "O at 2.07, 2.08, 2.11, 2.16 and 2.16 Å; nearest metal Zn at 3.03 Å", "from_the_defect_Å": 4.54, "in_the_perfect_film": "O at 2.07, 2.08, 2.10, 2.17 and 2.19 Å; nearest metal Zn at 3.03 Å", "moved_from_there_Å": 0.03, "spin_in_s,_p_and_d": {"r²SCAN": "-0.002 0.000 0.003", "LAK": "-0.001 0.000 0.002", "HSE06": "-0.002 0.000 0.002"}, "isotropic_coupling_MHz": {"HSE06": -46.2}, "principal_values_MHz": {"HSE06": [-43.5, -46.7, -48.5]}}], "ESR_pattern's_standard_deviation_mT": {"whole": {"r²SCAN": 13.3, "LAK": 13.1, "HSE06": 15.2}, "without_the_nucleus_that_adds_most": {"r²SCAN": 9.7, "LAK": 9.8, "HSE06": 9.5}}, "run_times": ["r²SCAN single point with spin, and hyperfine couplings, in VASP (157 atoms): 2,547 s on 16 vCPUs (AMD EPYC).", "LAK single point with spin, and hyperfine couplings, in VASP (157 atoms): 2,678 s on 16 vCPUs (AMD EPYC).", "HSE06 single point with spin, and hyperfine couplings, in VASP (157 atoms): 2,120 s on 32 vCPUs (AMD EPYC)."]}